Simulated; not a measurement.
{"formula": "Na2LiAsSe4", "space_group": "I-4", "property": "relaxed structure and formation energy", "method": {"name": "r²SCAN+rVV10", "program": "dft"}, "notes": ["A learned potential took the relaxation's first steps, and DFT finished it. No distortion of lower symmetry was looked for, except any that an order of spins or orbitals brings, so the crystal may be unstable against one.", "The hull is built from a list of measured and predicted phases of these elements, in the same method. Most of those were relaxed by a learned potential and then loosely by DFT, which in a few left the potential's cell as it was.", "A label such as Na1 counts that element's sites, in the structure's order.", "The formation energy is relative to bcc Na, bcc Li, grey As and trigonal Se.", "Our list of phases has no other structure of this formula, so none was compared.", "The gap in r²SCAN+rVV10 is typically 20 to 30% too narrow, by our tests."], "structure": {"cell": {"a": 7.178, "c": 7.801}, "sites": [["Na", "2a", 0, 0, 0], ["Na", "2c", 0, 0.5, 0.25], ["Li", "2b", 0, 0, 0.5], ["As", "2d", 0, 0.5, 0.75], ["Se", "8g", 0.1715, 0.2925, 0.5838]], "relaxed_in": "r²SCAN+rVV10", "before_relaxation": {"source": "a calculated one from the Alexandria database", "space_group": "I-4", "cell": {"a": 7.287, "c": 7.978}, "sites": [["Na", "2a", 0, 0, 0], ["Na", "2c", 0, 0.5, 0.25], ["Li", "2b", 0, 0, 0.5], ["As", "2d", 0, 0.5, 0.75], ["Se", "8g", 0.1692, 0.2924, 0.5835]]}}, "values": {"formation_energy_eV_per_atom": -0.82, "energy_above_hull_meV_per_atom": 27, "cohesive_energy_eV_per_atom": 3.04, "band_gap_eV": 1.19, "gap_is_direct": true, "least_direct_gap_eV": 1.19, "density_g_per_cm3": 3.67, "volume_Å3_per_atom": 25.12, "magnetic_order": "none", "dimensions_of_bonding": 3, "is_polar": false, "nearest_neighbours_Å": {"As–Se": 2.33, "Li–Se": 2.52, "Na–Se": 2.86}, "neighbours": {"Na1": "4 Se at 2.86 Å [NaSe₄, with angles of 93 and 154°]", "Na2": "8 Se (4 at 3.24 and 4 at 3.41 Å) [NaSe₈ triangular dodecahedron]", "Li": "4 Se at 2.52 Å [LiSe₄, with angles of 94 and 150°]", "As": "4 Se at 2.33 Å [AsSe₄ tetrahedron]", "Se": "1 As at 2.33 Å, 1 Li at 2.52 Å and 3 Na (1 at 2.86, 1 at 3.24 and 1 at 3.41 Å)"}, "shortest_distances_of_other_pairs_Å": {"Na–Li": 3.9}, "lowest_mixture_of_other_formulas": [{"formula": "Na3AsSe4", "space_group": "I-43m", "share_of_atoms": 0.5, "formation_energy_eV_per_atom": -0.841, "structure_is_by_analogy": true}, {"formula": "NaAsSe2", "space_group": "Pc", "share_of_atoms": 0.25, "formation_energy_eV_per_atom": -0.64, "structure_is_from": "the Materials Project"}, {"formula": "Li2Se", "space_group": "Fm-3m", "share_of_atoms": 0.188, "formation_energy_eV_per_atom": -1.42, "structure_is_from": "the Materials Project"}, {"formula": "Se", "share_of_atoms": 0.062}], "energy_above_that_mixture_meV_per_atom": 27}, "notes_on_the_results": {"notes": ["Through its 4 Se, Na1 shares edges with 4 Na, and corners with 4 Li and 4 As. Through its 8 Se, Na2 shares edges with 4 Na, 4 Li and 2 As, and corners with 8 Na and 4 As. Through its 4 Se, Li shares edges with 4 Na, and corners with 4 Na and 4 As. Through its 4 Se, As shares edges with 2 Na, and corners with 8 Na and 4 Li.", "No moments survive from a start with parallel spins.", "The band gap is direct, at the zone-boundary point k = (0, 0, 1). Here k is in the reciprocal axes of the conventional cell."], "on_the_method": {"known_error": "On compounds with a large volume per atom in our tests, it missed measured formation enthalpies by 0.06 eV per atom and volumes by 1.7% on average. Its competing phases and elements may have used any of our builds. Put on one zero, their energies agreed within 0.13 meV per atom in nine of ten, but about one magnetic run in fifty ended in another state."}}, "run_times": {"relaxation_and_ground_state": ["The learned potential PET-MAD, first guess at the structure, which DFT may not use (8 atoms): 11 s on 4 vCPUs (Intel Xeon).", "r²SCAN+rVV10 single point, 2 runs (8 atoms): 19 s (4×4×4 k-mesh, spin-polarised) and 21 s (192 k-points) on 4 vCPUs (Intel Xeon).", "r²SCAN+rVV10 relaxation (8 atoms, 4×4×4 k-mesh, 6 steps): 23 s on 4 vCPUs (Intel Xeon).", "r²SCAN+rVV10 single point with band energies, 2 runs (8 atoms, 4×4×4 k-mesh): 13 s (bands at 3 k-points) and 21 s (bands at 42 k-points) on 4 vCPUs (Intel Xeon).", "Together these used 7.2 vCPU-minutes."]}}